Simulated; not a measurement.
{"formula": "Nb2Ru3Sn2", "space_group": "R3m", "property": "effective masses", "method": {"name": "r²SCAN without spin–orbit coupling or phonons, as the bare bands' conductivity masses, averaged over each edge's carriers at 300 K", "program": "The DFT code and BoltzTraP2 26.3.1", "known_error": "We have no test on the edges of a gap that may lie between d levels, whose masses depend strongly on the functional."}, "notes": ["A carrier's mass is the harmonic mean over directions.", "The distance to the next band is the least at one k-point, among the states within 0.1 eV of the edge.", "Coordinates of k are in the reciprocal axes of the conventional cell.", "The remaining notes are on the crystal's structure and ground state.", "In an intermetallic compound, boride, carbide or silicide of a transition metal, the gap in r²SCAN can be too wide as well as too narrow."], "caution": "Some of these results are doubtful; see the notes after them.", "structure": {"cell": {"a": 4.44, "c": 21.544}, "sites": [["Nb", "3a", 0, 0, 0], ["Nb", "3a", 0, 0, 0.4931], ["Ru", "3a", 0, 0, 0.1235], ["Ru", "3a", 0, 0, 0.6191], ["Ru", "3a", 0, 0, 0.8717], ["Sn", "3a", 0, 0, 0.2535], ["Sn", "3a", 0, 0, 0.7425]], "relaxed_in": "r²SCAN", "starting_structure": "a calculated one from the Open Quantum Materials Database"}, "values": {"electron_mass_mₑ": 0.31, "electron_masses_by_direction_mₑ": {"in the ab plane": 0.33, "along c": 0.26}, "electron_density_of_states_mass_mₑ": 0.68, "effective_density_of_conduction_states_at_300_K_per_cm3": 1.4e+19, "conduction_bottom_at": "zone-boundary point k = (0, 0.5, 1)", "distance_to_the_next_conduction_band_eV": 0.75, "hole_mass_mₑ": 0.76, "hole_masses_by_direction_mₑ": {"in the ab plane": 1.0, "along c": 0.51}, "hole_density_of_states_mass_mₑ": 1.3, "effective_density_of_valence_states_at_300_K_per_cm3": 3.9e+19, "valence_top_at": "Γ", "distance_to_the_next_valence_band_eV": 0.0}, "ground_state": {"method": "r²SCAN", "program": "dft", "energy_above_hull_meV_per_atom": 0, "magnetic_order": "none"}, "notes_on_the_results": {"notes": ["The gap of these bands, 0.27 eV, is well under HSE06's with spin–orbit coupling, 0.70, but HSE06 can overstate the gaps of such compounds, so either may be the nearer."]}, "run_times": {"this_property": ["r²SCAN single point with band energies, 5 runs (7 atoms, 196 k-points): from 8 s (bands at 1 k-point) to 29 s (bands at 256 k-points) on 4 vCPUs (AMD EPYC), summing to 1.7 min.", "r²SCAN single point with band energies, 2 runs (7 atoms, 196 k-points, bands at 320 k-points): 11 s each on 16 vCPUs (AMD EPYC).", "BoltzTraP2, band interpolation and Boltzmann transport (7 atoms, 4 bands, 726 irreducible k-points): 37 s on 4 vCPUs (AMD EPYC).", "Together these used 15 vCPU-minutes."]}}